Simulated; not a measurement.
{"formula": "Gd2Ti2O7", "space_group": "Fd-3m", "property": "barrier to an ion's migration", "of": {"ion": "Gd", "charge": 3, "mechanism": "vacancy", "path": "the easiest"}, "method": {"name": "r²SCAN in a supercell, on paths from nudged elastic bands in the learned potential PET-OMat", "program": "The DFT code, with UPET 0.3.1 and ASE 3.30 for the paths"}, "notes": ["The barrier is the least energy, above the lowest form of one isolated vacancy, at which the hops that were found join into an endless path. The energy to make the vacancy, its binding to other defects, and zero-point motion are left out.", "The potential's own values and the size corrections come from structures that the learned potential PET-OMat relaxed and DFT didn't. The potential was trained on PBE, and has no notion of charge.", "Each energy has its own size correction, for the strain between the defect and its periodic copies, which the potential finds in a cell of 176 atoms. By a sum over point charges, the charge's interaction with its copies makes the barrier too high by about 1.4 eV divided by the static permittivity, which wasn't calculated.", "The search follows a limited number of forms and hops, and can miss a lower path.", "Fixed settings of the search for hops, unless a run says otherwise: BFGS relaxes the defect's forms to 0.015 eV/Å or for 150 steps, whichever comes first. A band starts with 5 to 9 images between its ends, and has springs of 1 eV/Å² and the improved tangent. FIRE moves it to 0.3 eV/Å or for 25 steps, and then, with its top image climbing and looser limits for the others, to 0.04 eV/Å or for 80 steps. A band that passes a resting place is split there. A top image that hasn't settled is then moved on its own, by BFGS. A hop is given up if its ends relax to other places, if over 0.12 eV/Å is left on its top image, or if an atom jumps over 2.2 Å between images. In a larger cell BFGS relaxes each form and saddle to 0.01 eV/Å or for 110 steps, with a saddle kept from moving along its band. Any band still running 120 minutes into the search is stopped, and so is any relaxation at 180 minutes.", "Fixed settings of DFT's correction of a hop: it takes up to 10 quasi-Newton steps, which start from the potential's force constants and move no atom over 0.2 Å. They end once the next is predicted to change the energy by under 0.02 eV, or 0.06 after the last that is allowed, and that change is added. A saddle whose first forces reach 0.15 eV/Å (rms) is also tested by a step off it, if any step is left.", "The remaining notes are on the crystal's structure and ground state.", "In a wide-gap oxide of Ti, V, Nb, Ta, Mo or W, the gap in r²SCAN is typically 0 to 15% below the measured edge of absorption, by our tests.", "r²SCAN can choose the wrong magnetic order, or give one to a crystal that really has none."], "caution": "Some of these results are doubtful; see the notes after them.", "values": {"barrier_eV": 2.81, "path_crosses_the_crystal": "in all three directions", "hops_calculated_in_DFT": [{"between": "two Gd sites", "length_Å": 3.6, "direction": "along ⟨110⟩", "saddle_above_the_lowest_form_eV": 2.81}], "neighbours_of_the_moving_ion": {"at_the_limiting_saddle": "4 O at 2.08 to 2.43 Å, 2 more O at 2.70 Å and 2 Ti at 2.94 to 3.07 Å", "nearest_other_atom_there": "Gd at 3.60 Å", "nearest_O_there_had_they_not_moved": "1.21 to 2.56 Å", "nearest_O_when_it_is_on_its_lattice_site": "8 at 2.20 to 2.51 Å"}, "size_correction_in_the_barrier_eV": 0.01, "by_the_learned_potential_alone": {"barrier_eV": 2.39, "energies_along_the_limiting_hop_without_size_correction_eV": [0.0, 0.19, 0.82, 1.84, 2.39, 1.96, 0.92, 0.18, 0.0], "limiting_hop_bows_by_Å": 0.4}}, "structure": {"origin_choice": 2, "cell": {"a": 10.178}, "sites": [["Gd", "16c", 0, 0, 0], ["Ti", "16d", 0.5, 0.5, 0.5], ["O", "8a", 0.125, 0.125, 0.125], ["O", "48f", 0.4225, 0.125, 0.125]], "relaxed_in": "r²SCAN", "starting_structure": "a calculated one from the Materials Project"}, "ground_state": {"method": "r²SCAN", "program": "dft", "energy_above_hull_meV_per_atom": 0, "magnetic_order": "antiferromagnetic"}, "notes_on_the_results": {"notes": ["The supercell has 88 atoms and repeats every 10.2 Å, with the crystal's lattice held. The vacancy is made by removing Gd³⁺, against a uniform background charge, so no polaron goes with it. A real vacancy may take a lower charge than that.", "For the vacancy, DFT's energy is that of a structure which the potential relaxed and DFT didn't, since DFT's forces on it were already small.", "The supercell's net moment is 7.0 μB with the vacancy at rest, and 7.0 at the saddle, where the moving Gd has 6.7. Each was started from one pattern of spins, and other states of the spins or orbitals, which weren't searched, could shift the barrier. Hops that differ only in the spins of their two sites count as one, so another of them may be lower.", "On the potential's vacancy and saddle, r²SCAN found forces of 0.09 eV/Å (rms). Relaxing the saddle in r²SCAN moved atoms by up to 0.10 Å. That took 1 step for the saddle.", "For such a defect a potential can be much farther from DFT than for a simple ion in a salt. To the potential this lattice is squeezed, with a mean pressure of 4.3 GPa, which can shift its own values. PET-OMat takes no spins as input, and learned mostly from parallel ones.", "In the supercell the potential has 2.39 eV for the saddle that limits its own easiest path, and on the same structures, with no atom moved, a second potential, MACE-MPA-0, has 2.47 eV.", "The remaining notes are on the crystal's structure and ground state.", "Learned potentials relaxed some other structures of this formula and put them higher, and DFT didn't calculate them, so one may still be lower."]}, "run_times": {"this_property": ["The learned potential PET-OMat, relaxations and nudged elastic bands for a vacancy's hops (87 atoms, at least 1 path, minima and saddles relaxed again with 175 atoms): 99 s on 16 vCPUs (Intel Xeon).", "The learned potential PET-OMat, finite-difference Hessian to precondition DFT's steps, 2 runs (87 atoms): 70 to 71 s each on 4 vCPUs (AMD EPYC).", "r²SCAN single point, 3 runs (87 atoms, 1 k-point, spin-polarised, charged cell): 21 to 44 s each on 16 vCPUs, summing to 1.8 min.", "Together these used 65 vCPU-minutes."]}}